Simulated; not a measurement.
{"material": "amorphous Si₀.₇Zn₀.₃O₁.₇ on 3C-SiC", "family": "amorphous insulators on silicon, germanium and other cubic channels", "design": {"channel": "3C-SiC", "host": "Si", "guest": "Zn", "share": 0.3, "nitrogen": 0}, "what": "one periodic stack of amorphous Si₀.₇Zn₀.₃O₁.₇ and 3C-SiC(001), with two interfaces", "formula": "Zn11C60O81Si95", "method": "A stack is periodic, with two abrupt interfaces on 3C-SiC(001), and has no native oxide, interlayer, hydrogen or fixed charge. Both of the channel's faces end in Si. The insulator has just enough extra anions to take the electrons of the faces' cut bonds. The insulator was melted and quenched between the faces by the learned potential PET-MAD, with every mass set to 25 u, under restraints that keep the channel whole, its back bonds free of anions, the anions apart and the film unpolarised. Then r²SCAN relaxed it for up to about eight steps at one k-point, with the channel's inner planes held, and lined up the two sides by the potentials at their atoms. The insulator's edges are medians over 6 cells of the glass alone, which PET-MAD quenched and r²SCAN relaxed. They are from PBE0 with 1/ε∞ of exact exchange, in one snapshot of PET-MAD's zero-point and 300 K vibrations. The channel's edges are HSE06's at r²SCAN's lattice, with the valence edge raised as spin–orbit coupling raises r²SCAN's. The code is our DFT code, but for the channel's lattice and spin–orbit shift and the glass's ε∞, which are VASP's.", "check_against_measurements": {"summary": "This method failed its check, against internal photoemission from one group on 12 channels and photoemission from seven groups on silicon. Between channels, a change in the insulator's conduction edge over the channel's valence edge was 0.68 eV off (root mean square), where 0.5 was allowed and predicting no change gives 0.70. A change of insulator was 0.69 eV off for electrons, against 0.64, and 0.87 for holes, against 0.92. Without silica, both were about twice as far off as predicting no change. Against internal photoemission, the conduction edges of insulators other than silica lay 0.5 eV too low on silicon, on average, and 0.5 eV too high on germanium. Barriers for holes were 0.7 eV too high on average, and Al₂O₃'s and HfO₂'s on silicon 0.9 to 2.3 eV too high. Nine of the alloy channels weren't compared, SiGe among them. The channel's gap, which the barrier for electrons subtracts, is unchecked, as are the density, the permittivity and the bonds.", "properties": {}}, "caveats": ["The potential feels no long-range field, and it sets where the ions near the interface end up, and so the interface's dipole. Melting eight pairs again in r²SCAN moved their mean barriers by up to 0.7 eV, and the standard errors leave that out.", "A stack has a gap if r²SCAN gives it over 0.3 eV at its one k-point. The others are averaged in, and the mean is unsound if they are the majority.", "By our own rule, a cell is partly crystallised if its cations' strongest Bragg peak is over half a perfect crystal's. Glassy ones have 0.15 to 0.4 of it, and some lie between.", "The hybrid's gaps of these glasses can miss those of real films by about 2 eV either way. Silica's is 9.9 eV against a measured 8.9 (Afanas'ev and Stesmans, 2000)."], "against_photoemission": "This very pair wasn't compared. In the check's SiO₂ on 3C-SiC, the insulator's conduction edge over the channel's valence edge is within 0.1 eV of one group's measured value, and the barrier for holes is 1.09 eV above what follows from that group's gap of the insulator. This design may miss by another amount.", "this_stack": {"electron_barrier_ev": 2.741, "hole_barrier_ev": 2.639, "r2scan_gap_at_one_k_point_ev": 2.612}, "mean_of_all_stacks": {"electron_barrier_ev": 2.589, "hole_barrier_ev": 2.79, "percent_with_a_gap": 100.0}, "partly_crystallised": false, "strongest_bragg_peak_of_the_cations": 0.221, "mean_atom_of_the_channel_faces": {"bonds_to_insulator_anions": 2.0, "bonds_to_insulator_cations": 0.0, "bonds_along_the_face": 0.0, "share_with_under_four_bonds": 0.0}, "largest_force_left_ev_angstrom": 0.043, "quench_ps": 14.4, "structure_from_learned_potential": {"lattice_angstrom": [[8.708, 4.354, 0.0], [-4.354, 8.708, 0.0], [0.0, 0.0, 31.205]], "sites_fractional": [["Si", 0.965, 0.9764, 0.4231], ["Si", 0.314, 0.1151, 0.4218], ["Si", 0.2304, 0.4218, 0.4195], ["Si", 0.5171, 0.5054, 0.4148], ["Si", 0.3918, 0.7983, 0.4167], ["Si", 0.6783, 0.8934, 0.4128], ["Si", 0.595, 0.1999, 0.4099], ["Si", 0.8754, 0.2857, 0.4238], ["Si", 0.8054, 0.601, 0.4176], ["Si", 0.0984, 0.7007, 0.4178], ["C", 0.2535, 0.257, 0.386], ["C", 0.3428, 0.9561, 0.386], ["C", 0.4517, 0.653, 0.3823], ["C", 0.5522, 0.3537, 0.3797], ["C", 0.6423, 0.0465, 0.3796], ["C", 0.7474, 0.7469, 0.3821], ["C", 0.8551, 0.4437, 0.3864], ["C", 0.9459, 0.1432, 0.3888], ["C", 0.0415, 0.8488, 0.3839], ["C", 0.1565, 0.5546, 0.383], ["Si", 0.0991, 0.1998, 0.3518], ["Si", 0.1934, 0.9027, 0.35], ["Si", 0.3015, 0.6019, 0.3477], ["Si", 0.3989, 0.3018, 0.3476], ["Si", 0.4919, 0.9988, 0.3473], ["Si", 0.5995, 0.6995, 0.3473], ["Si", 0.7057, 0.4007, 0.3479], ["Si", 0.8002, 0.0982, 0.3485], ["Si", 0.8981, 0.7985, 0.3479], ["Si", 0.0043, 0.4974, 0.3501], ["C", 0.15, 0.05, 0.3139], ["C", 0.45, 0.15, 0.3139], ["C", 0.35, 0.45, 0.3139], ["C", 0.65, 0.55, 0.3139], ["C", 0.55, 0.85, 0.3139], ["C", 0.85, 0.95, 0.3139], ["C", 0.75, 0.25, 0.3139], ["C", 0.05, 0.35, 0.3139], ["C", 0.95, 0.65, 0.3139], ["C", 0.25, 0.75, 0.3139], ["Si", 0.0, 0.0, 0.2791], ["Si", 0.3, 0.1, 0.2791], ["Si", 0.2, 0.4, 0.2791], ["Si", 0.5, 0.5, 0.2791], ["Si", 0.4, 0.8, 0.2791], ["Si", 0.7, 0.9, 0.2791], ["Si", 0.6, 0.2, 0.2791], ["Si", 0.9, 0.3, 0.2791], ["Si", 0.8, 0.6, 0.2791], ["Si", 0.1, 0.7, 0.2791], ["C", 0.25, 0.25, 0.2442], ["C", 0.35, 0.95, 0.2442], ["C", 0.45, 0.65, 0.2442], ["C", 0.55, 0.35, 0.2442], ["C", 0.65, 0.05, 0.2442], ["C", 0.75, 0.75, 0.2442], ["C", 0.85, 0.45, 0.2442], ["C", 0.95, 0.15, 0.2442], ["C", 0.05, 0.85, 0.2442], ["C", 0.15, 0.55, 0.2442], ["Si", 0.1, 0.2, 0.2093], ["Si", 0.2, 0.9, 0.2093], ["Si", 0.3, 0.6, 0.2093], ["Si", 0.4, 0.3, 0.2093], ["Si", 0.5, 1.0, 0.2093], ["Si", 0.6, 0.7, 0.2093], ["Si", 0.7, 0.4, 0.2093], ["Si", 0.8, 0.1, 0.2093], ["Si", 0.9, 0.8, 0.2093], ["Si", 1.0, 0.5, 0.2093], ["C", 0.15, 0.05, 0.1744], ["C", 0.45, 0.15, 0.1744], ["C", 0.35, 0.45, 0.1744], ["C", 0.65, 0.55, 0.1744], ["C", 0.55, 0.85, 0.1744], ["C", 0.85, 0.95, 0.1744], ["C", 0.75, 0.25, 0.1744], ["C", 0.05, 0.35, 0.1744], ["C", 0.95, 0.65, 0.1744], ["C", 0.25, 0.75, 0.1744], ["Si", 0.0, 0.0, 0.1395], ["Si", 0.3, 0.1, 0.1395], ["Si", 0.2, 0.4, 0.1395], ["Si", 0.5, 0.5, 0.1395], ["Si", 0.4, 0.8, 0.1395], ["Si", 0.7, 0.9, 0.1395], ["Si", 0.6, 0.2, 0.1395], ["Si", 0.9, 0.3, 0.1395], ["Si", 0.8, 0.6, 0.1395], ["Si", 0.1, 0.7, 0.1395], ["C", 0.25, 0.25, 0.1047], ["C", 0.35, 0.95, 0.1047], ["C", 0.45, 0.65, 0.1047], ["C", 0.55, 0.35, 0.1047], ["C", 0.65, 0.05, 0.1047], ["C", 0.75, 0.75, 0.1047], ["C", 0.85, 0.45, 0.1047], ["C", 0.95, 0.15, 0.1047], ["C", 0.05, 0.85, 0.1047], ["C", 0.15, 0.55, 0.1047], ["Si", 0.1035, 0.2013, 0.0672], ["Si", 0.2029, 0.9001, 0.0706], ["Si", 0.2987, 0.5974, 0.0703], ["Si", 0.3952, 0.298, 0.0679], ["Si", 0.4982, 0.0011, 0.0702], ["Si", 0.6002, 0.7007, 0.0708], ["Si", 0.7026, 0.402, 0.0689], ["Si", 0.7999, 0.1029, 0.0709], ["Si", 0.8972, 0.8032, 0.0711], ["Si", 0.9949, 0.5005, 0.0678], ["C", 0.1599, 0.0468, 0.0332], ["C", 0.447, 0.1467, 0.0325], ["C", 0.3427, 0.4492, 0.0323], ["C", 0.6499, 0.554, 0.0343], ["C", 0.5498, 0.8507, 0.0368], ["C", 0.8501, 0.9544, 0.0371], ["C", 0.7513, 0.2496, 0.0344], ["C", 0.0452, 0.3521, 0.0285], ["C", 0.941, 0.6567, 0.0346], ["C", 0.25, 0.7484, 0.0371], ["Si", 0.0053, 0.9901, 0.0035], ["Si", 0.3151, 0.0657, 0.9943], ["Si", 0.1865, 0.4339, 0.9942], ["Si", 0.4999, 0.4964, 0.001], ["Si", 0.4054, 0.782, 0.0034], ["Si", 0.6943, 0.9199, 0.0036], ["Si", 0.5987, 0.2051, 0.0006], ["Si", 0.8992, 0.2659, 0.9954], ["Si", 0.784, 0.6375, 0.9989], ["Si", 0.0939, 0.7151, 0.004], ["O", 0.6256, 0.3156, 0.5284], ["Zn", 0.7792, 0.4596, 0.6852], ["O", 0.9668, 0.6494, 0.5718], ["O", 0.1311, 0.4252, 0.4591], ["O", 0.7836, 0.4401, 0.8801], ["O", 0.0148, 0.3093, 0.8913], ["O", 0.3835, 0.4554, 0.4418], ["Si", 0.2893, 0.1186, 0.8959], ["O", 0.6479, 0.0594, 0.9763], ["Si", 0.1797, 0.2626, 0.5714], ["O", 0.0449, 0.945, 0.4655], ["O", 0.74, 0.7859, 0.9764], ["Si", 0.8037, 0.0962, 0.8306], ["O", 0.523, 0.8351, 0.6686], ["O", 0.1358, 0.5846, 0.9758], ["O", 0.461, 0.513, 0.559], ["O", 0.7497, 0.5518, 0.7577], ["Si", 0.6074, 0.7015, 0.8395], ["O", 0.507, 0.9953, 0.5222], ["Zn", 0.1647, 0.9888, 0.6123], ["O", 0.47, 0.1582, 0.4424], ["O", 0.9416, 0.7598, 0.7557], ["O", 0.7477, 0.2609, 0.6893], ["Si", 0.8527, 0.6554, 0.7849], ["O", 0.7487, 0.7437, 0.8145], ["Si", 0.9392, 0.9829, 0.6753], ["O", 0.2527, 0.9382, 0.558], ["O", 0.269, 0.2715, 0.8751], ["O", 0.9256, 0.2726, 0.4736], ["O", 0.9154, 0.9762, 0.844], ["O", 0.769, 0.8228, 0.5919], ["Si", 0.0806, 0.7749, 0.7273], ["O", 0.3603, 0.9134, 0.9752], ["O", 0.7278, 0.5359, 0.5731], ["O", 0.23, 0.3782, 0.6952], ["O", 0.4087, 0.9923, 0.789], ["O", 0.148, 0.0358, 0.8081], ["O", 0.7162, 0.0942, 0.6172], ["O", 0.9658, 0.1233, 0.9757], ["O", 0.3064, 0.1381, 0.9478], ["Zn", 0.4661, 0.1976, 0.5083], ["Zn", 0.6865, 0.9011, 0.5098], ["Si", 0.8107, 0.9849, 0.5914], ["O", 0.9504, 0.6523, 0.441], ["O", 0.0196, 0.8414, 0.683], ["O", 0.4247, 0.0605, 0.8725], ["Zn", 0.8962, 0.2406, 0.7366], ["O", 0.7779, 0.9898, 0.6876], ["Si", 0.1629, 0.3794, 0.8965], ["O", 0.783, 0.1759, 0.8764], ["O", 0.5077, 0.633, 0.7243], ["O", 0.2084, 0.3738, 0.9468], ["O", 0.5347, 0.3805, 0.753], ["O", 0.4524, 0.6419, 0.9765], ["Si", 0.5456, 0.6687, 0.6745], ["Si", 0.0785, 0.9542, 0.8477], ["O", 0.5399, 0.8474, 0.4412], ["O", 0.9676, 0.5784, 0.8144], ["Zn", 0.7933, 0.2178, 0.5158], ["Si", 0.6904, 0.1232, 0.6687], ["O", 0.0776, 0.1657, 0.5436], ["Si", 0.4981, 0.9831, 0.8326], ["O", 0.5478, 0.351, 0.9764], ["O", 0.2417, 0.1213, 0.4681], ["O", 0.8029, 0.9472, 0.4433], ["O", 0.8273, 0.3089, 0.9509], ["O", 0.4626, 0.7719, 0.5698], ["O", 0.8551, 0.1867, 0.7917], ["Si", 0.2562, 0.0115, 0.77], ["O", 0.2779, 0.9761, 0.6634], ["Zn", 0.4272, 0.2278, 0.6083], ["O", 0.0489, 0.8517, 0.9766], ["Zn", 0.3681, 0.3156, 0.738], ["O", 0.2314, 0.6429, 0.5843], ["O", 0.2138, 0.2007, 0.619], ["O", 0.2689, 0.1462, 0.7399], ["O", 0.2489, 0.7478, 0.4418], ["O", 0.0662, 0.5322, 0.6432], ["O", 0.1059, 0.4114, 0.5699], ["Si", 0.7877, 0.5863, 0.9041], ["O", 0.7186, 0.2429, 0.4405], ["O", 0.6494, 0.6605, 0.8882], ["O", 0.6512, 0.0329, 0.8222], ["O", 0.6583, 0.5511, 0.4409], ["O", 0.9616, 0.4186, 0.7105], ["Si", 0.4408, 0.9708, 0.6569], ["O", 0.4325, 0.6097, 0.6394], ["Si", 0.1028, 0.4855, 0.6925], ["Zn", 0.1453, 0.9969, 0.5115], ["O", 0.5778, 0.3418, 0.6125], ["O", 0.3322, 0.2574, 0.5497], ["O", 0.8101, 0.0361, 0.5417], ["O", 0.797, 0.5552, 0.9549], ["O", 0.1991, 0.8739, 0.7457], ["Si", 0.4196, 0.9281, 0.5612], ["O", 0.7647, 0.7287, 0.5147], ["O", 0.1585, 0.53, 0.874], ["O", 0.9278, 0.6674, 0.8928], ["O", 0.1123, 0.7894, 0.8462], ["O", 0.524, 0.1031, 0.6771], ["Si", 0.5777, 0.5355, 0.7614], ["O", 0.0076, 0.1155, 0.6965], ["O", 0.9586, 0.9937, 0.6203], ["O", 0.1551, 0.0205, 0.8894], ["O", 0.6957, 0.6146, 0.6638], ["O", 0.4571, 0.0146, 0.6049], ["Si", 0.8039, 0.6822, 0.5622], ["Zn", 0.1883, 0.1789, 0.6835], ["Si", 0.8524, 0.303, 0.8994], ["O", 0.5371, 0.5848, 0.8095], ["Si", 0.0892, 0.5608, 0.5931], ["O", 0.5002, 0.8231, 0.8452], ["Zn", 0.1141, 0.2675, 0.4906], ["Si", 0.0451, 0.6409, 0.8569], ["O", 0.1453, 0.6261, 0.7176], ["Si", 0.3964, 0.6309, 0.5894], ["Si", 0.6019, 0.4259, 0.5689]]}, "structure_after_r2scan": {"lattice_angstrom": [[8.708, 4.354, 0.0], [-4.354, 8.708, 0.0], [0.0, 0.0, 31.205]], "sites_fractional": [["Si", 0.9685, 0.975, 0.4254], ["Si", 0.3179, 0.1131, 0.4207], ["Si", 0.231, 0.4209, 0.4201], ["Si", 0.517, 0.5056, 0.415], ["Si", 0.3926, 0.7978, 0.4162], ["Si", 0.6768, 0.8932, 0.4133], ["Si", 0.5973, 0.2008, 0.4108], ["Si", 0.8781, 0.2835, 0.4248], ["Si", 0.8055, 0.6001, 0.4177], ["Si", 0.0995, 0.6995, 0.4179], ["C", 0.2554, 0.2566, 0.3861], ["C", 0.3454, 0.9556, 0.3853], ["C", 0.4519, 0.6523, 0.3821], ["C", 0.5527, 0.3534, 0.3802], ["C", 0.6435, 0.0471, 0.3802], ["C", 0.7479, 0.7474, 0.3825], ["C", 0.8557, 0.4425, 0.3869], ["C", 0.947, 0.1412, 0.3896], ["C", 0.0432, 0.8495, 0.3849], ["C", 0.157, 0.5535, 0.3834], ["Si", 0.0998, 0.1993, 0.3521], ["Si", 0.1944, 0.9028, 0.3501], ["Si", 0.3016, 0.6014, 0.3479], ["Si", 0.3998, 0.3021, 0.3478], ["Si", 0.4938, 0.9992, 0.3473], ["Si", 0.5999, 0.6996, 0.3475], ["Si", 0.7059, 0.4001, 0.3483], ["Si", 0.8011, 0.098, 0.3489], ["Si", 0.8989, 0.7992, 0.3485], ["Si", 0.0042, 0.4971, 0.3504], ["C", 0.15, 0.05, 0.3139], ["C", 0.45, 0.15, 0.3139], ["C", 0.35, 0.45, 0.3139], ["C", 0.65, 0.55, 0.3139], ["C", 0.55, 0.85, 0.3139], ["C", 0.85, 0.95, 0.3139], ["C", 0.75, 0.25, 0.3139], ["C", 0.05, 0.35, 0.3139], ["C", 0.95, 0.65, 0.3139], ["C", 0.25, 0.75, 0.3139], ["Si", 0.0, 0.0, 0.2791], ["Si", 0.3, 0.1, 0.2791], ["Si", 0.2, 0.4, 0.2791], ["Si", 0.5, 0.5, 0.2791], ["Si", 0.4, 0.8, 0.2791], ["Si", 0.7, 0.9, 0.2791], ["Si", 0.6, 0.2, 0.2791], ["Si", 0.9, 0.3, 0.2791], ["Si", 0.8, 0.6, 0.2791], ["Si", 0.1, 0.7, 0.2791], ["C", 0.25, 0.25, 0.2442], ["C", 0.35, 0.95, 0.2442], ["C", 0.45, 0.65, 0.2442], ["C", 0.55, 0.35, 0.2442], ["C", 0.65, 0.05, 0.2442], ["C", 0.75, 0.75, 0.2442], ["C", 0.85, 0.45, 0.2442], ["C", 0.95, 0.15, 0.2442], ["C", 0.05, 0.85, 0.2442], ["C", 0.15, 0.55, 0.2442], ["Si", 0.1, 0.2, 0.2093], ["Si", 0.2, 0.9, 0.2093], ["Si", 0.3, 0.6, 0.2093], ["Si", 0.4, 0.3, 0.2093], ["Si", 0.5, 1.0, 0.2093], ["Si", 0.6, 0.7, 0.2093], ["Si", 0.7, 0.4, 0.2093], ["Si", 0.8, 0.1, 0.2093], ["Si", 0.9, 0.8, 0.2093], ["Si", 1.0, 0.5, 0.2093], ["C", 0.15, 0.05, 0.1744], ["C", 0.45, 0.15, 0.1744], ["C", 0.35, 0.45, 0.1744], ["C", 0.65, 0.55, 0.1744], ["C", 0.55, 0.85, 0.1744], ["C", 0.85, 0.95, 0.1744], ["C", 0.75, 0.25, 0.1744], ["C", 0.05, 0.35, 0.1744], ["C", 0.95, 0.65, 0.1744], ["C", 0.25, 0.75, 0.1744], ["Si", 0.0, 0.0, 0.1395], ["Si", 0.3, 0.1, 0.1395], ["Si", 0.2, 0.4, 0.1395], ["Si", 0.5, 0.5, 0.1395], ["Si", 0.4, 0.8, 0.1395], ["Si", 0.7, 0.9, 0.1395], ["Si", 0.6, 0.2, 0.1395], ["Si", 0.9, 0.3, 0.1395], ["Si", 0.8, 0.6, 0.1395], ["Si", 0.1, 0.7, 0.1395], ["C", 0.25, 0.25, 0.1047], ["C", 0.35, 0.95, 0.1047], ["C", 0.45, 0.65, 0.1047], ["C", 0.55, 0.35, 0.1047], ["C", 0.65, 0.05, 0.1047], ["C", 0.75, 0.75, 0.1047], ["C", 0.85, 0.45, 0.1047], ["C", 0.95, 0.15, 0.1047], ["C", 0.05, 0.85, 0.1047], ["C", 0.15, 0.55, 0.1047], ["Si", 0.1037, 0.2004, 0.0672], ["Si", 0.2036, 0.8996, 0.0704], ["Si", 0.299, 0.5971, 0.0704], ["Si", 0.3963, 0.2975, 0.0682], ["Si", 0.4987, 1.0, 0.0702], ["Si", 0.6009, 0.7, 0.0706], ["Si", 0.7031, 0.4011, 0.0688], ["Si", 0.8004, 0.102, 0.0707], ["Si", 0.8976, 0.8025, 0.0712], ["Si", 0.9961, 0.5, 0.068], ["C", 0.1612, 0.0465, 0.0332], ["C", 0.4484, 0.146, 0.0333], ["C", 0.3445, 0.4488, 0.0333], ["C", 0.6518, 0.5529, 0.0343], ["C", 0.55, 0.8496, 0.0371], ["C", 0.8506, 0.9531, 0.0372], ["C", 0.7526, 0.249, 0.0345], ["C", 0.0467, 0.3511, 0.029], ["C", 0.9429, 0.6561, 0.0356], ["C", 0.2504, 0.7473, 0.0374], ["Si", 0.0062, 0.9887, 0.0039], ["Si", 0.3186, 0.0654, 0.9952], ["Si", 0.1904, 0.4316, 0.9958], ["Si", 0.5008, 0.4958, 0.0016], ["Si", 0.4055, 0.781, 0.0039], ["Si", 0.6951, 0.9166, 0.0038], ["Si", 0.5998, 0.2033, 0.0011], ["Si", 0.9009, 0.266, 0.996], ["Si", 0.7887, 0.6348, 0.9999], ["Si", 0.095, 0.7126, 0.0044], ["O", 0.6594, 0.304, 0.5324], ["Zn", 0.8117, 0.4445, 0.6896], ["O", 0.0001, 0.6324, 0.5746], ["O", 0.1335, 0.422, 0.4603], ["O", 0.8112, 0.4395, 0.8803], ["O", 0.0348, 0.3012, 0.8947], ["O", 0.3837, 0.4571, 0.4421], ["Si", 0.3146, 0.1149, 0.8969], ["O", 0.6484, 0.0569, 0.9773], ["Si", 0.2184, 0.2504, 0.5707], ["O", 0.0342, 0.9426, 0.4706], ["O", 0.7403, 0.7812, 0.9773], ["Si", 0.8306, 0.0879, 0.8319], ["O", 0.5601, 0.8227, 0.6705], ["O", 0.1369, 0.5804, 0.9769], ["O", 0.4909, 0.4993, 0.5621], ["O", 0.7772, 0.5394, 0.7606], ["Si", 0.6343, 0.6961, 0.8414], ["O", 0.5515, 0.9846, 0.5227], ["Zn", 0.2034, 0.9747, 0.611], ["O", 0.472, 0.1579, 0.4434], ["O", 0.971, 0.7457, 0.7569], ["O", 0.7808, 0.2463, 0.6921], ["Si", 0.8797, 0.6453, 0.7868], ["O", 0.7759, 0.7361, 0.816], ["Si", 0.9759, 0.9685, 0.6765], ["O", 0.2902, 0.931, 0.5554], ["O", 0.2897, 0.2677, 0.8766], ["O", 0.9344, 0.2622, 0.4738], ["O", 0.9421, 0.97, 0.8471], ["O", 0.8061, 0.8094, 0.5953], ["Si", 0.1116, 0.7591, 0.729], ["O", 0.3593, 0.9122, 0.9761], ["O", 0.7579, 0.5255, 0.5771], ["O", 0.2631, 0.3625, 0.6972], ["O", 0.435, 0.981, 0.7916], ["O", 0.1726, 0.0263, 0.8081], ["O", 0.7544, 0.0824, 0.6191], ["O", 0.967, 0.1225, 0.9767], ["O", 0.326, 0.1384, 0.9486], ["Zn", 0.507, 0.1848, 0.5087], ["Zn", 0.743, 0.8931, 0.5078], ["Si", 0.848, 0.9709, 0.5938], ["O", 0.9512, 0.6513, 0.4407], ["O", 0.0534, 0.826, 0.6846], ["O", 0.4527, 0.0596, 0.8739], ["Zn", 0.9334, 0.224, 0.7381], ["O", 0.8146, 0.976, 0.689], ["Si", 0.1827, 0.3728, 0.8988], ["O", 0.804, 0.1729, 0.8763], ["O", 0.5376, 0.6211, 0.7263], ["O", 0.2251, 0.3712, 0.9491], ["O", 0.5613, 0.3695, 0.757], ["O", 0.4525, 0.6407, 0.9774], ["Si", 0.5807, 0.6562, 0.6769], ["Si", 0.1054, 0.947, 0.8486], ["O", 0.5383, 0.8461, 0.4408], ["O", 0.9936, 0.5697, 0.8169], ["Zn", 0.8255, 0.2054, 0.5208], ["Si", 0.7258, 0.1092, 0.6705], ["O", 0.1096, 0.1587, 0.5438], ["Si", 0.5255, 0.977, 0.8348], ["O", 0.5496, 0.3502, 0.9777], ["O", 0.2372, 0.1077, 0.465], ["O", 0.8009, 0.944, 0.4451], ["O", 0.8318, 0.3067, 0.9507], ["O", 0.4962, 0.7601, 0.5706], ["O", 0.8859, 0.1743, 0.7927], ["Si", 0.2845, 0.9979, 0.7711], ["O", 0.3134, 0.9609, 0.6631], ["Zn", 0.4649, 0.2099, 0.6083], ["O", 0.0494, 0.8497, 0.9775], ["Zn", 0.3993, 0.2997, 0.7399], ["O", 0.2646, 0.6381, 0.5887], ["O", 0.2501, 0.1867, 0.6185], ["O", 0.3017, 0.1298, 0.7402], ["O", 0.2495, 0.7497, 0.4419], ["O", 0.1, 0.5121, 0.6449], ["O", 0.153, 0.4029, 0.5707], ["Si", 0.8138, 0.5834, 0.9057], ["O", 0.7208, 0.244, 0.4415], ["O", 0.6752, 0.6568, 0.8901], ["O", 0.6786, 0.0241, 0.8233], ["O", 0.658, 0.5523, 0.4411], ["O", 0.9957, 0.4035, 0.7134], ["Si", 0.4769, 0.956, 0.6572], ["O", 0.4695, 0.5992, 0.6412], ["Si", 0.136, 0.4695, 0.6944], ["Zn", 0.1684, 0.9823, 0.5101], ["O", 0.6095, 0.3294, 0.6159], ["O", 0.3706, 0.2384, 0.5495], ["O", 0.8502, 0.024, 0.5446], ["O", 0.8192, 0.5537, 0.9565], ["O", 0.2297, 0.8581, 0.7479], ["Si", 0.4578, 0.9167, 0.56], ["O", 0.7999, 0.7144, 0.5179], ["O", 0.1814, 0.5236, 0.8765], ["O", 0.9537, 0.6653, 0.8947], ["O", 0.1394, 0.7822, 0.8474], ["O", 0.5592, 0.0883, 0.6778], ["Si", 0.6051, 0.525, 0.7641], ["O", 0.0446, 0.1006, 0.6978], ["O", 0.9973, 0.9799, 0.6217], ["O", 0.1841, 0.0129, 0.8898], ["O", 0.7314, 0.6008, 0.668], ["O", 0.4933, 0.9998, 0.605], ["Si", 0.8378, 0.6686, 0.5653], ["Zn", 0.2246, 0.164, 0.6831], ["Si", 0.8709, 0.2993, 0.9002], ["O", 0.5634, 0.5789, 0.8118], ["Si", 0.126, 0.5478, 0.5953], ["O", 0.5279, 0.818, 0.8483], ["Zn", 0.1248, 0.2591, 0.4896], ["Si", 0.0704, 0.6354, 0.8588], ["O", 0.1768, 0.6104, 0.7195], ["Si", 0.4301, 0.6215, 0.5914], ["Si", 0.6333, 0.4147, 0.5724]]}, "definitions": "The barrier for holes is the channel's valence edge less the insulator's, and that for electrons is the insulator's conduction edge less the channel's. By our own rule, the glass's valence edge passes over one filled level for every 20 anions, which in oxides usually puts it 0.2 to 0.7 eV under the highest, and with nitrogen can put it further. Its conduction edge passes over up to as many empty levels that are spread over fewer than ten atoms.", "run_times": ["r²SCAN and HSE06 on the channel's crystal in our DFT code (8 atoms): 9 s on 16 vCPUs (AMD EPYC).", "melt, quench and vibrations of the glass with PET-MAD, 6 runs (119 atoms): 2,493 to 3,565 s each on 4 vCPUs (AMD EPYC).", "r²SCAN relaxation of the glass in our DFT code, 6 runs (119 atoms): 314 to 859 s each on 16 vCPUs (AMD EPYC).", "levels of the glass in our DFT code, once with HSE06 and twice with dielectric-dependent PBE0, 6 runs (119 atoms): 268 to 503 s each on 16 vCPUs (AMD EPYC, Intel Xeon).", "melt and quench of the insulator on the channel with PET-MAD, 10 runs (247 atoms): 660 to 1,842 s each on 16 vCPUs (AMD EPYC, Intel Xeon).", "r²SCAN relaxation of the stack in our DFT code, 10 runs (247 atoms): 121 to 263 s each on 16 vCPUs (AMD EPYC, Intel Xeon)."]}